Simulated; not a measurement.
{"formula": "La4O4S3", "space_group": "Amm2", "property": "infrared spectrum", "method": {"name": "r²SCAN, from the harmonic vibrations at Γ and the Born charges", "program": "dft", "known_error": "In our tests of r²SCAN on 200 measured infrared and Raman lines of 41 crystals, half of the frequencies were within 1.6% and nine in ten within 7%, soft ones worst, but no intensity was compared with a measurement."}, "notes": ["By symmetry, the optical modes are 3A2, seen in Raman spectra alone; and 10A1 + 10B1 + 7B2, seen in both Raman and infrared spectra.", "Only a few kinds of bond are examined in naming a mode's motion, so it may also stretch others.", "The lines are at their harmonic, transverse frequencies. Stability away from Γ wasn't calculated. Intensities are areas, averaged over directions and for a mole of the formula as it's written. A relative one has the largest as 100, and is null where symmetry forbids the line. Brackets give the direction of the field that is absorbed. Only the main shares of the kinetic energy are given.", "The remaining notes are on the crystal's structure and ground state.", "The gap in r²SCAN is typically 20 to 30% too narrow, by our tests."], "structure": {"cell": {"a": 8.478, "b": 4.038, "c": 12.91}, "sites": [["La", "2a", 0, 0, 0], ["La", "2b", 0.5, 0, 0.0188], ["La", "4c", 0.2349, 0, 0.6938], ["O", "2a", 0, 0, 0.5921], ["O", "2b", 0.5, 0, 0.6209], ["O", "4c", 0.2435, 0, 0.0922], ["S", "2a", 0, 0, 0.3158], ["S", "4c", 0.3732, 0, 0.3573]], "relaxed_in": "r²SCAN", "starting_structure": "a calculated one, made by putting other elements into a structure from the Materials Project or the Crystallography Open Database and relaxing it with the learned potential PET-OMat"}, "values": {"infrared_active_lines": 27, "strongest_line_cm-1": 289, "its_intensity_km_per_mol": 2222, "total_intensity_km_per_mol": 8486, "highest_polar_longitudinal_frequency_cm-1": 522, "lines": [{"frequency_cm-1": 70, "symmetry": "B1 (∥ a)", "relative_intensity": 5, "raman_active": true, "kinetic_energy": "S 75%, La 21%"}, {"frequency_cm-1": 92, "symmetry": "B2 (∥ b)", "relative_intensity": 0, "raman_active": true, "kinetic_energy": "La 79%, S 19%"}, {"frequency_cm-1": 99, "symmetry": "A2", "relative_intensity": null, "raman_active": true, "kinetic_energy": "La 96%"}, {"frequency_cm-1": 100, "symmetry": "B1 (∥ a)", "relative_intensity": 2, "raman_active": true, "kinetic_energy": "La 86%"}, {"frequency_cm-1": 103, "symmetry": "A1 (∥ c)", "relative_intensity": 0, "raman_active": true, "kinetic_energy": "La 85%"}, {"frequency_cm-1": 123, "symmetry": "B2 (∥ b)", "relative_intensity": 1, "raman_active": true, "kinetic_energy": "La 97%"}, {"frequency_cm-1": 130, "symmetry": "B1 (∥ a)", "relative_intensity": 0, "raman_active": true, "kinetic_energy": "La 98%"}, {"frequency_cm-1": 137, "symmetry": "B2 (∥ b)", "relative_intensity": 17, "raman_active": true, "kinetic_energy": "S 83%, La 17%"}, {"frequency_cm-1": 162, "symmetry": "B2 (∥ b)", "relative_intensity": 12, "raman_active": true, "kinetic_energy": "S 81%, La 19%"}, {"frequency_cm-1": 163, "symmetry": "B1 (∥ a)", "relative_intensity": 5, "raman_active": true, "kinetic_energy": "S 79%, La 18%"}, {"frequency_cm-1": 165, "symmetry": "A1 (∥ c)", "relative_intensity": 14, "raman_active": true, "kinetic_energy": "S 50%, La 48%"}, {"frequency_cm-1": 182, "symmetry": "A1 (∥ c)", "relative_intensity": 22, "raman_active": true, "kinetic_energy": "S 81%, La 16%"}, {"frequency_cm-1": 183, "symmetry": "B1 (∥ a)", "relative_intensity": 7, "raman_active": true, "kinetic_energy": "La 68%, S 28%"}, {"frequency_cm-1": 196, "symmetry": "A1 (∥ c)", "relative_intensity": 2, "raman_active": true, "kinetic_energy": "La 66%, S 33%"}, {"frequency_cm-1": 203, "symmetry": "A1 (∥ c)", "relative_intensity": 0, "raman_active": true, "kinetic_energy": "La 97%"}, {"frequency_cm-1": 215, "symmetry": "A2", "relative_intensity": null, "raman_active": true, "kinetic_energy": "S 97%"}, {"frequency_cm-1": 237, "symmetry": "B1 (∥ a)", "relative_intensity": 6, "raman_active": true, "kinetic_energy": "S 83%"}, {"frequency_cm-1": 289, "symmetry": "B1 (∥ a)", "relative_intensity": 75, "raman_active": true, "kinetic_energy": "O 85%"}, {"frequency_cm-1": 289, "symmetry": "B2 (∥ b)", "relative_intensity": 100, "raman_active": true, "kinetic_energy": "O 91%"}, {"frequency_cm-1": 297, "symmetry": "A1 (∥ c)", "relative_intensity": 0, "raman_active": true, "kinetic_energy": "O 99%"}, {"frequency_cm-1": 318, "symmetry": "B1 (∥ a)", "relative_intensity": 36, "raman_active": true, "kinetic_energy": "O 94%"}, {"frequency_cm-1": 320, "symmetry": "A1 (∥ c)", "relative_intensity": 3, "raman_active": true, "kinetic_energy": "O 91%"}, {"frequency_cm-1": 341, "symmetry": "A2", "relative_intensity": null, "raman_active": true, "kinetic_energy": "O 99%"}, {"frequency_cm-1": 353, "symmetry": "B2 (∥ b)", "relative_intensity": 3, "raman_active": true, "kinetic_energy": "O 98%"}, {"frequency_cm-1": 408, "symmetry": "A1 (∥ c)", "relative_intensity": 4, "raman_active": true, "kinetic_energy": "S 96%", "motion": "stretches S–S"}, {"frequency_cm-1": 418, "symmetry": "B1 (∥ a)", "relative_intensity": 3, "raman_active": true, "kinetic_energy": "O 99%"}, {"frequency_cm-1": 424, "symmetry": "B2 (∥ b)", "relative_intensity": 4, "raman_active": true, "kinetic_energy": "O 99%"}, {"frequency_cm-1": 433, "symmetry": "A1 (∥ c)", "relative_intensity": 59, "raman_active": true, "kinetic_energy": "O 86%"}, {"frequency_cm-1": 457, "symmetry": "B1 (∥ a)", "relative_intensity": 0, "raman_active": true, "kinetic_energy": "O 95%"}, {"frequency_cm-1": 497, "symmetry": "A1 (∥ c)", "relative_intensity": 0, "raman_active": true, "kinetic_energy": "O 96%"}]}, "ground_state": {"method": "r²SCAN", "program": "dft", "energy_above_hull_meV_per_atom": 1, "magnetic_order": "none"}, "notes_on_the_results": {"notes": ["The Born charges, as means over directions and each element's atoms, are 4.14 for La, −2.84 for O and −1.73 for S. A line's dipole needn't follow from the mean Born charges, since their principal values run from −3.47 to −0.35 for S."]}, "run_times": {"this_property": ["r²SCAN DFPT Γ-point phonons, permittivity and Born charges with their ground state (11 atoms, 80 k-points, 300-point k-mesh for the density and further k-points of its own for the field's response): 77 s on 16 vCPUs (AMD EPYC)."]}}